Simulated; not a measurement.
{"formula": "ScAlTeO6", "space_group": "P-31c", "property": "point defect", "of": {"defect": "Al vacancy"}, "method": {"name": "r²SCAN supercell at one k-point, searched from several starting structures in PBEsol, corrected for its size, and set against HSE06's band edges", "program": "VASP 6.6.1, with our DFT code for the band edges and the permittivity, and pydefect 0.10.1 for the correction", "known_error": "This sort of defect wasn't checked systematically, but donors' levels deeper than 0.1 eV were 0.4 eV from measured ones on average, and anion vacancies' 0.6 eV, and localised holes were up to 0.8 eV too deep; formation energies were 0.5 eV off for Schottky and Frenkel pairs, nearly all in halides, and a like calculation of neutral oxygen vacancies was 0.8 eV off."}, "notes": ["Charges from +3 to −3 were calculated, in a supercell of 72 atoms whose images lie 9.9 Å apart. There, at one mean-value k-point, away from Γ, VASP relaxed 34 defect structures with PBEsol, and then, with r²SCAN, the best at each charge that the defect held. A relaxation stops, often at its first step in the second functional, once it is predicted to gain under 4 meV more in the first or 8 meV in the second, and that gain is counted. One that runs out of steps may have up to 50 meV left. The size correction (after Kumagai and Oba) uses a static permittivity of 13.3 to 13.4 by axis.", "At a charge of −1 or above, the vacancy's holes can bond the anions around it in many ways. So further starting structures brought those anions together, or moved one towards the empty site. The most promising new structures, if any, were also relaxed in r²SCAN, and count where it finds them clearly lower. A still lower one isn't ruled out.", "The remaining notes are on the crystal's structure and ground state.", "The gap in r²SCAN is typically 20 to 30% too narrow, by our tests."], "caution": "Some of these results are doubtful; see the notes after them.", "values": {"host_band_gap_eV": 5.29, "stable_charges": [2, 1, -1, -2, -3], "further_charges_may_be_stable": true, "transition_levels": [{"charges": "+2/+1", "above_valence_band_eV": 1.13, "below_conduction_band_eV": 4.16}, {"charges": "+1/-1", "above_valence_band_eV": 1.43, "below_conduction_band_eV": 3.86}, {"charges": "-1/-2", "above_valence_band_eV": null, "below_conduction_band_eV": null}, {"charges": "-2/-3", "above_valence_band_eV": 2.03, "below_conduction_band_eV": 3.26, "kind": "hole localised at the defect"}], "formation_energy_with_fermi_level_at_valence_band_top_eV": {"+2": 3.67, "+1": 4.8, "0": 6.49, "-1": 7.67, "-2": 9.38, "-3": 11.41}, "formation_energy_with_fermi_level_in_mid_gap_eV": 3.47, "growth_for_these_energies": {"favours_the_defect": "most", "chemical_potentials_from_elements_at_0_K_eV": {"Al": -6.92}, "in_equilibrium_with": ["the phases into which the crystal would decompose, in its place", "O₂ gas at 1000 K and 1 bar", "solid Al₂TeO₆ (structure by analogy)", "solid TeO₂ from the Materials Project"]}, "opposite_growth": {"chemical_potentials_from_elements_at_0_K_eV": {"Al": -6.07}, "in_equilibrium_with": ["the phases into which the crystal would decompose, in its place", "solid Al₂TeO₆ (structure by analogy)", "solid Sc₂TeO₆ from the Materials Project", "solid Sc₂Te₅O₁₃ from the Materials Project", "solid Sc₆TeO₁₂ (structure by analogy)"], "adds_to_formation_energy_eV": 0.85}, "unpaired_electrons": {"+2": 1, "+1": 0, "-1": 0, "-2": 1, "-3": 0}, "capture_of_a_carrier": {"charge_before": -2, "captures": "electron", "zero_phonon_line_eV": 3.26, "relaxation_energy_eV": 1.32, "mean_phonon_energy_meV": 58, "huang_rhys_factor": 23.0, "classical_barrier_to_nonradiative_capture_eV": 0.71, "emission_peak_if_radiative_eV": 1.94, "emission_width_at_300_K_eV": 0.72}}, "structure": {"cell": {"a": 4.957, "c": 9.149}, "sites": [["Sc", "2b", 0, 0, 0], ["Al", "2c", "1/3", "2/3", 0.25], ["Te", "2d", "2/3", "1/3", 0.25], ["O", "12i", 0.0026, 0.355, 0.1361]], "relaxed_in": "r²SCAN", "starting_structure": "a calculated one from the Alexandria database"}, "ground_state": {"method": "r²SCAN", "program": "our DFT code", "energy_above_hull_meV_per_atom": 24, "magnetic_order": "none"}, "notes_on_the_results": {"notes": ["Aligned by the mean electrostatic potential, HSE06's valence-band top lies 0.84 eV below r²SCAN's, and its conduction-band bottom 0.46 eV above r²SCAN's, whose gap is 3.99 eV with the supercell's settings. These values leave out spin–orbit coupling, which hardly changes the ground state's gap. Unless it is said below, a deep level stays put while those edges move, so its depth changes by that edge's shift.", "The level (+1/−1) takes more than one electron at once (negative U), and there the charge 0 lies 0.25 eV higher. The level (−1/−2) isn't settled, since if the localised hole comes out too deep, it comes out too near the valence band. The crossing (−1/−3) doesn't depend on that, and lies 1.87 eV above the valence-band top. At the level (−2/−3) the hole is localised on a single O (one with 1 Sc and 1 Te neighbours). Its energy is taken from the orbital that it empties, in the distorted cell with that orbital filled, since r²SCAN would spread it out, and moves with the valence-band top from r²SCAN to HSE06.", "At a charge of −3, its 6 nearest O (at first 1.90 Å away) move about 0.2 Å outwards. At a charge of −1, its 6 nearest O (at first 1.90 Å away) move by up to 0.2 Å outwards and 0.2 Å inwards, and two O have formed a bond of 1.48 Å. At a charge of +1, one O atom nearby moves 1.7 Å, into the empty site, and then has 2 O at 1.43 to 1.53 Å. At a charge of +2, with one unpaired electron and 87% of the atoms' spin on three O, one O atom nearby moves 1.7 Å, and then has 2 O at 1.36 Å. At a charge of −2 the defect has the localised hole. 75% of its orbital is on one O, with 7% on another O nearby. The first O's bond to Te, of 1.85 Å, lengthens by 0.09 Å, and its bond to Sc, of 1.97 Å, lengthens by 0.24 Å.", "These energies put the crystal 24 meV per atom above its competing phases of other formulas, which is within the functional's error, so it is taken as level with them, which narrows the chemical potentials' range or fixes them.", "At a charge of −2 the defect can capture an electron from the conduction-band bottom, which frees 3.26 eV. The atoms then move, by 2.3 amu^½ Å in mass-weighted distance, and give 1.32 eV to phonons, so the emission peaks at 1.94 eV. Of that relaxation, 0.44 eV is the correction for the cell's size, mostly for the ions' polarisation beyond it. The motion and its forces are only those within the cell. By the forces that set off that motion, the phonons' mean energy is 58 meV, and so the Huang–Rhys factor is 23. That makes the band 0.65 eV wide at half its height in the cold, and 0.72 eV at 300 K. The two states' parabolas cross 0.71 eV up, which is the classical barrier to capture without light. Any error in HSE06's gap passes into these energies. Stiff modes rule the phonons' mean energy, so the Huang–Rhys factor is a lower bound. The electron is taken from its band's edge, though by this method it first traps itself in this crystal, by 0.85 eV, which would lower the zero-phonon line by as much. In our tests in GaN, this method's emission peaks were 0.15 to 0.9 eV too low.", "These further numbers aren't settled. A state at a charge of +3 isn't counted, since this method can't put a further, loosely held hole on the same footing as the trapped first one. If it is counted, then by r²SCAN's own states, at +3, +2, +1, 0, −1, −2 and −3, without the trapped one, (+3/+2) lies 0.15 eV above the valence-band top.", "With the Fermi level at the valence-band top, Te on Al's site and a distant vacancy of Te together cost 3.9 eV less, so there this vacancy may turn into such a pair. By this method a hole also traps itself in the perfect crystal, by 0.75 eV, so no more than the rest of its depth binds it to the defect.", "These numbers aren't settled, and are only for information. Counted from the valence-band top, the runs put the level (−1/−2) at 1.71 eV.", "O₂ is taken as no richer than at 1000 K and 1 bar, and all else is at 0 K. With the Fermi level less than 1.49 eV below the conduction-band bottom its energy is below zero, so it would form until it had pushed the Fermi level back.", "The size correction reaches 2.0 eV, so the energy at a charge of −3 is less sure. The charge −2 is stable by only 0.16 eV, which is within this method's error, so it may not be stable at all. Only the nearest neighbours are listed, so longer bonds may be left out. HSE06 often makes so wide a gap too narrow, by a few tenths of an eV or, in the widest, by over 2 eV, so levels may lie further from one edge or both than is given, and one just inside the true gap may be missed. The edges' error also passes into the formation energies of charged states, and of those with a shallow or localised carrier."]}, "run_times": {"this_property": ["Our DFT code, r²SCAN single point (18 atoms, 75 k-points): 7 s on 4 vCPUs (AMD EPYC).", "Our DFT code, HSE06 single point with band energies (18 atoms, 32 k-points, bands at 3 k-points): 35 s on 16 vCPUs (AMD EPYC).", "Our DFT code, r²SCAN single point with band energies (18 atoms, 144 k-points, bands at 4 k-points): 12 s on 4 vCPUs (AMD EPYC).", "Our DFT code, r²SCAN DFPT Γ-point phonons, permittivity and Born charges with their ground state (18 atoms, 75 k-points, further k-points of its own for the field's response): 35 s on 16 vCPUs (AMD EPYC).", "pydefect, finite-size charge corrections, 46 runs: 2 to 4 s each on 4 vCPUs, summing to 1.8 min.", "Its runs, timed or not, include those on the perfect crystal, and any on an element, but not those behind its hull of competing phases."]}}